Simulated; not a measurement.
{"formula": "Cs2H2Po", "space_group": "C2/c", "property": "orbital make-up of the electronic states", "method": {"name": "r²SCAN+rVV10, with Löwdin's projections of the states", "program": "our DFT code", "known_error": "In our tests on 61 crystals, our DFT code and VASP agreed within 0.05 eV on a centre and 1 point on a share nine times in ten, but another choice of orbitals often changes a share by 10 to 60% of itself, and typically moves a centre by 0.1 eV, or by 0.3 for an early metal's d and 0.7 for a metal's p."}, "notes": ["Our DFT code projects the states on free atoms' orbitals, made orthogonal by Löwdin's method, and our own script averages over energy, so counts and shares are approximate.", "A shell's centre is the mean energy of the middle 80% of its filled states, over all its element's atoms, and its marks are the means around their 10% and 90% points. Its count includes its share of the bonds, so a formally empty shell has one too.", "Energies are from the valence-band top, and states are counted down to −12 eV, or −17 for Cs 5p and Po 6p. A shell may have gaps between its marks, so its centre is a mean and needn't be a level. Weight in a distant band can pull a mark far out, and the centre too.", "The shares of the highest filled and the lowest empty state are means over any states that are degenerate with them. Those within 0.3 eV can differ, since a flatter band nearby can outweigh that state.", "The empty d shell of Cs isn't projected on, so the other atoms' shares take in part of that weight.", "These states are calculated without spin–orbit coupling, which would split Cs 5p and Po 6p.", "The remaining notes are on the crystal's structure and ground state.", "Nearly all the compounds of Po from which the hull is built are copies of like elements' compounds, so a missing competing phase is likelier than usual.", "Without spin–orbit coupling, the gap in r²SCAN+rVV10 of a compound of Pb, Bi or Po can be far wider than the real one, as it is in PbTe and Bi₂Te₃.", "With spin–orbit coupling a gap in r²SCAN+rVV10 is usually too narrow, so it needn't be nearer the real one than the gap without."], "caution": "Some of these results are doubtful; see the notes after them.", "values": {"filled_shells": {"Cs 5p": {"electrons_per_atom": 6.0, "centre_eV": -8.71, "lower_mark_eV": -9.0, "upper_mark_eV": -8.5}, "H 1s": {"electrons_per_atom": 1.0, "centre_eV": -7.33, "lower_mark_eV": -7.7, "upper_mark_eV": -7.3}, "Po 6p": {"electrons_per_atom": 5.4, "centre_eV": -0.28, "lower_mark_eV": -0.5, "upper_mark_eV": -0.1}}, "shares_within_0.3_eV_of_the_valence_band_top_percent": {"Po 6p": 91, "the rest": 8}, "shares_within_0.3_eV_of_the_conduction_band_bottom_percent": {"H 1s": 19, "Po 6p": 2, "the rest": 79}, "shares_of_the_highest_filled_state_percent": {"Po 6p": 95, "the rest": 5}, "shares_of_the_lowest_empty_state_percent": {"H 1s": 20, "Po 6p": 1, "the rest": 79}}, "structure": {"cell": {"a": 11.221, "b": 6.332, "c": 10.931, "beta": 110.85}, "sites": [["Cs", "8f", 0.1283, 0.2283, 0.1293], ["H", "8f", 0.2248, 0.2913, 0.4859], ["Po", "4e", 0, 0.7242, 0.25]], "relaxed_in": "r²SCAN+rVV10", "starting_structure": "a guess, made by putting other elements into another crystal's structure, with its cell estimated from like compounds, by learned potentials and a fit to DFT's volumes"}, "ground_state": {"method": "r²SCAN+rVV10", "program": "our DFT code", "energy_above_hull_meV_per_atom": 0, "magnetic_order": "none"}, "notes_on_the_results": {"notes": ["The highest energy at which Cs 5p holds most of the states is −8.42 eV, and the next band begins 1.00 eV above that.", "The rest of the states lies in shells that aren't named, such as most elements' outer s, or in no orbital, as between the atoms. At the conduction-band bottom it is so large that the named shells are a poor description. Most metals' empty p shells aren't projected on, so their neighbours' counts and shares take in part of that weight."]}, "run_times": {"this_property": ["Our DFT code, r²SCAN+rVV10 single point with density of states (10 atoms, 5×5×5 k-mesh, 11×11×11 k-mesh for the density of states): 54 s on 16 vCPUs (Intel Xeon)."]}}